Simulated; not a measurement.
{"formula": "Ti2AlSn3", "space_group": "Amm2", "property": "Mössbauer parameters", "of": {"nucleus": "119Sn"}, "method": {"name": "r²SCAN", "program": "dft", "known_error": "In our tests its isomer shifts missed 27 measured ones by 0.12 mm/s on average, and its splittings were typically a quarter off, and too large for tin(II)."}, "notes": ["The parameters are for atoms at rest. Velocities are for the γ ray of 23.87 keV. The splitting has the sign of eQVzz, for the excited level's tabulated quadrupole moment Q of −132 mb (Stone, IAEA, INDC(NDS)-0833, 2021). A site's number counts its element's sites in the structure's order.", "The isomer shift is against CaSnO₃ or SnO₂, from the density at the nucleus by a straight line that is fitted to the measured shifts of 27 sites. How well it ranks similar crystals hasn't been tested.", "Spin–orbit coupling is left out, which can move the gradients at and beside Sn. In our tests it moved some heavy elements' by next to nothing, and Bi's in Bi₂Se₃ by over half.", "The remaining notes are on the crystal's structure and ground state.", "r²SCAN puts grey tin, the reference for Sn, about 0.1 eV per atom too far below white tin, the metal (against the real difference in Mehl et al., arXiv:2010.07168). So a metal's formation energy can be about 0.1 eV too high for each Sn atom, as our fit to measured intermetallics also finds, with a wide scatter. That changes its energy above the hull only where elemental Sn is a competing phase."], "values": {"sites": {"Sn1": {"isomer_shift_mm_per_s": 2.0, "quadrupole_splitting_mm_per_s": -1.79, "Vzz_1e21_V_per_m2": 21.4, "asymmetry": 0.18, "Vzz_axis": "along c"}, "Sn2": {"isomer_shift_mm_per_s": 2.01, "quadrupole_splitting_mm_per_s": -1.86, "Vzz_1e21_V_per_m2": 22.4, "asymmetry": 0.14, "Vzz_axis": "along c"}, "Sn3": {"isomer_shift_mm_per_s": 1.78, "quadrupole_splitting_mm_per_s": 0.01, "Vzz_1e21_V_per_m2": -0.168, "asymmetry": 0.08, "Vzz_axis": "along b"}}, "mean_isomer_shift_mm_per_s": 1.93}, "structure": {"cell": {"a": 4.027, "b": 3.916, "c": 14.99}, "sites": [["Ti", "2a", 0, 0, 0], ["Ti", "2b", 0.5, 0, 0.2052], ["Al", "2a", 0, 0, 0.3512], ["Sn", "2a", 0, 0, 0.6743], ["Sn", "2b", 0.5, 0, 0.5321], ["Sn", "2b", 0.5, 0, 0.854]], "relaxed_in": "r²SCAN", "starting_structure": "a guess, made by putting other elements into another crystal's structure, and relaxing or resizing it with learned potentials"}, "ground_state": {"method": "r²SCAN", "program": "dft", "energy_above_hull_meV_per_atom": 79, "magnetic_order": "none"}, "notes_on_the_results": {"notes": ["By Löwdin's projections, Sn1's valence shell holds 1.41 s and 2.85 p electrons, of which the p orbital along the axis of Vzz holds 0.79 electrons, and the two across it 1.03 each on average; Sn2's valence shell holds 1.42 s and 2.85 p electrons, of which the p orbital along the axis of Vzz holds 0.78 electrons, and the two across it 1.04 each on average; Sn3's valence shell holds 1.28 s and 2.85 p electrons, of which the p orbital along the axis of Vzz holds 0.93 electrons, and the two across it 0.96 each on average. These counts move charge from anions to cations, so they compare only between sites with like neighbours, and to about 0.03 electron. In our tests such counts followed large changes of a gradient, but not always those of about 10%. In a few test crystals an s electron was worth about +3.6 mm/s of shift, and a p electron −0.4."]}, "run_times": {"this_property": ["r²SCAN single point with electric field gradients, 2 runs (6 atoms): 13 s (1,728 k-points) and 25 s (3,234 k-points) on 16 vCPUs (AMD EPYC).", "r²SCAN single point (6 atoms, 800 k-points): 32 s on 4 vCPUs (AMD EPYC).", "Together these used 12 vCPU-minutes."]}}